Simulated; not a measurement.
{"formula": "P2Se", "space_group": "Pm", "property": "Bader charges", "method": {"name": "r²SCAN+rVV10, with Bader's analysis of the density", "program": "our DFT code", "known_error": "In our tests on over 100 crystals, our DFT code's and VASP's mean charges of an element differed by 0.01 e in the median, and by about 0.3 e at most, in perchlorates, where our DFT code's match a calculation with all the electrons."}, "notes": ["Sites are numbered by element in the order of the structure's list, and are given only where an element's atoms differ by 0.05 e or more.", "A Bader charge is not an oxidation state: in a salt it's usually smaller, and in an alloy it also counts how the atoms share the space.", "Our own script averages the atoms' charges, and gives any maximum of the density on a bond between two like atoms of a non-metal or metalloid to those atoms."], "caution": "The crystal's structure or ground state is in some doubt; see the notes after the results.", "structure": {"cell": {"a": 5.523, "b": 3.323, "c": 8.045, "beta": 98.39}, "sites": [["P", "1a", 0, 0, 0], ["P", "1a", 0.2822, 0, 0.8255], ["P", "1b", 0.1106, 0.5, 0.1788], ["P", "1b", 0.5217, 0.5, 0.207], ["Se", "1a", 0.579, 0, 0.4062], ["Se", "1b", 0.0982, 0.5, 0.6541]], "relaxed_in": "r²SCAN+rVV10", "starting_structure": "a calculated one from the Alexandria database"}, "values": {"mean_charges_e": {"P": 0.12, "Se": -0.24}, "charges_of_unlike_sites_e": {"P1": -0.01, "P2": 0.26, "P3": -0.02, "P4": 0.25}, "mean_basin_volumes_Å3": {"P": 21.5, "Se": 29.9}}, "ground_state": {"method": "r²SCAN+rVV10", "program": "our DFT code", "energy_above_hull_meV_per_atom": 69, "magnetic_order": "none"}, "notes_on_the_results": {"notes": ["The remaining notes are on the crystal's structure and ground state.", "At its size, the gap in r²SCAN+rVV10 is typically 20 to 40% too narrow, by our tests, and can be under half the real one."]}, "run_times": {"this_property": ["Our DFT code, r²SCAN+rVV10 single point with Bader charges (6 atoms, 252 k-points): 31 s on 4 vCPUs (Intel Xeon)."]}}